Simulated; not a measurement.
{"material": "amorphous SiO₂/largely crystalline HfO₂ with an oxide layer of 50% Ge and 50% La", "family": "dipole layers between amorphous silica and largely crystalline hafnia", "design": {"dopant": "Ge", "codopant": "La", "share": 50}, "added_cations_1e14_per_cm2": {"Ge": 3.63, "La": 3.63}, "method": "Learned potentials made this structure. NEP89 quenched the two films, and PET-MAD relaxed them, and then, with every mass set to 25 u, melted the middle of the stack at 5000 K, held it at 3200 K for 4.5 ps, cooled it to 1400 K in 9 ps and then to 100 K, and relaxed it. r²SCAN at 500 eV (PAW, Γ point, dipole correction) then relaxed it for up to 12 steps, towards 0.12 eV/Å. Atoms tagged 0 stayed where the potentials put them, and those tagged 2 moved as one body. The undoped stacks' and crystalline oxides' values were calculated beforehand in the DFT code, with the same PAW files. A threshold shift is the vacuum step of a blank, which is the same stack with a layer of HfO₂, less this stack's.", "check_against_measurements": "This method missed its check: for six elements, differences between mean shifts were 0.32 V off, where 0.25 was allowed and predicting no change gives 0.44. That supports a large change's direction, and not its size. The other quantities are unchecked. No measured shift was compared for Ge.", "limits": "There is no silicon channel, gate metal or fixed charge, and the layer was put at the interface by hand. The potentials have no explicit long-range electrostatics. PET-MAD's energies favour large dipoles more than r²SCAN's do, so it probably exaggerates differences between layers. The slab's free faces can set its gap. The melt's height is fixed by an assumed volume for each oxide, which the added thickness mostly repeats.", "note": "This is one small glass. Its step scatters from glass to glass by 0.6 to 1.2 V, depending on the layer, so only the mean of many is a prediction. A state's shares are as the DFT code divides it among the atoms, and another division would give other shares.", "zero_of_the_shifts": "The blank only adds HfO₂ to HfO₂, which should shift nothing, yet its vacuum step lies 0.26 ± 0.05 V from that of the stack with no layer, for an unknown cause. So the zero of these shifts is unsure by about that much, and those from the blank were mostly more negative than the measured ones.", "threshold_shift_of_all_cells_V": {"mean": -0.325, "standard_error": 0.071, "cells": 128, "mean_from_the_stack_with_no_layer": -0.06}, "r2SCAN": {"vacuum_step_hafnia_less_silica_eV": -2.32, "slab_gap_eV": 2.976, "highest_filled_state_shares": {"O": 0.94, "Si": 0.04, "Hf": 0.0, "Ge": 0.0, "La": 0.03}, "lowest_empty_state_shares": {"O": 0.39, "Si": 0.01, "Hf": 0.2, "Ge": 0.05, "La": 0.36}, "threshold_shift_V": 1.369, "largest_force_left_eV_per_angstrom": 0.173, "dopants": {"Ge": {"effective_coordination_number": 3.92, "oxygen_bond_angstrom": 1.757, "share_of_its_oxygens_on_Si": 0.15, "share_of_its_oxygens_on_Hf": 0.69}, "La": {"effective_coordination_number": 5.01, "oxygen_bond_angstrom": 2.409, "share_of_its_oxygens_on_Si": 0.62, "share_of_its_oxygens_on_Hf": 0.52}}, "Si_O_Si_bridges": 42, "oxygens_on_one_Si": 12, "O_O_bonds": 0}, "structure_from_the_learned_potentials": {"cell_angstrom": [10.5, 10.5, 29.0], "elements": "O O O O Si O O Si O O O Si O O Si O O Si O O O O O O O O O O Si O Si O Si O O Si O Si O O O O Si O Si O O Si O O Si Si Si O O Si O O O O O Si Si O Si Si O Si Si Si O O O O O O O O O O Hf Hf Hf Hf Hf O Hf O O Hf Hf O O O O O O O O Hf O O O Hf Hf O Hf O O Hf Hf O Hf O O Hf O O O O O O Hf O O Hf Hf Hf O O Hf Hf Hf O Hf O O O O O O O O O O O O O O Ge O O O O Ge La O Ge La O O O O La La Ge", "tags": "0100001010110000100011001011011001110111011010101010100011111110001101102121212122212111221212222211221212211112222121111221121121112222111112211111111111111111111111", "positions_angstrom": [[1.927, 1.31, 7.528], [7.789, 0.29, 13.193], [3.949, 4.829, 5.757], [0.362, 1.265, 5.407], [1.901, 1.433, 5.895], [4.692, 8.739, 5.273], [7.974, 4.744, 14.862], [2.369, 4.428, 5.887], [1.547, 9.184, 11.694], [0.579, 6.617, 7.331], [0.124, 6.885, 11.745], [5.242, 4.797, 11.743], [9.398, 4.539, 7.108], [5.057, 4.369, 7.958], [8.849, 8.543, 5.953], [2.846, 0.21, 5.381], [8.693, 2.087, 11.315], [0.757, 1.27, 8.645], [10.086, 7.746, 5.232], [2.122, 8.178, 5.752], [6.043, 1.177, 11.613], [8.754, 5.127, 12.26], [7.41, 8.107, 5.32], [7.438, 3.297, 8.333], [4.992, 2.286, 9.401], [5.612, 6.641, 6.567], [4.822, 7.822, 9.299], [2.386, 7.279, 10.266], [5.364, 5.053, 6.527], [1.012, 1.167, 12.163], [3.294, 3.967, 13.89], [6.166, 9.104, 7.391], [8.04, 3.655, 6.856], [3.244, 5.459, 14.446], [0.025, 5.108, 9.422], [8.946, 8.253, 9.17], [9.86, 1.13, 7.84], [1.585, 1.666, 13.586], [3.37, 0.8, 11.064], [0.829, 2.569, 9.529], [2.357, 2.89, 5.334], [8.042, 9.42, 9.774], [7.58, 4.588, 13.309], [6.804, 4.389, 6.046], [1.837, 0.171, 11.125], [1.598, 4.3, 7.342], [4.514, 8.352, 11.786], [5.981, 8.136, 6.083], [8.232, 0.999, 15.873], [1.528, 5.65, 5.132], [4.854, 1.101, 10.467], [9.491, 1.085, 6.253], [5.962, 3.548, 9.031], [8.904, 10.156, 5.801], [3.611, 9.394, 7.579], [0.962, 7.053, 5.814], [4.355, 3.761, 12.656], [0.021, 8.32, 9.587], [8.42, 6.947, 10.162], [1.202, 0.094, 9.663], [6.152, 4.171, 10.539], [7.516, 1.687, 12.272], [3.964, 7.389, 10.645], [8.875, 8.168, 7.527], [4.966, 9.235, 8.47], [0.256, 5.11, 7.846], [4.281, 5.842, 11.039], [8.984, 6.713, 11.701], [3.306, 9.262, 5.979], [1.002, 7.912, 10.792], [5.287, 10.299, 9.614], [8.444, 2.309, 6.033], [2.571, 6.75, 23.806], [4.864, 9.925, 17.944], [2.567, 1.501, 23.809], [8.634, 2.985, 19.033], [6.069, 9.19, 23.864], [3.554, 2.069, 17.891], [4.316, 1.54, 21.854], [7.744, 9.979, 18.533], [9.57, 5.379, 22.334], [4.319, 2.793, 23.438], [0.82, 8.042, 23.436], [7.985, 4.932, 19.324], [7.818, 8.043, 23.436], [9.615, 0.572, 20.208], [0.604, 7.162, 19.78], [7.817, 6.857, 18.283], [7.818, 1.543, 21.854], [0.819, 2.792, 23.437], [2.179, 1.966, 16.444], [2.57, 9.191, 23.868], [3.635, 7.025, 17.705], [0.821, 4.264, 22.048], [0.815, 1.542, 21.852], [2.57, 3.942, 23.866], [9.568, 6.747, 23.806], [7.816, 6.792, 21.852], [2.528, 5.901, 20.133], [0.91, 1.456, 19.817], [6.067, 6.749, 23.806], [9.569, 3.938, 23.86], [6.334, 1.728, 18.081], [2.572, 0.129, 22.339], [7.813, 1.269, 19.659], [6.069, 1.5, 23.809], [6.069, 5.379, 22.335], [9.407, 6.774, 15.52], [0.657, 1.758, 14.909], [7.649, 8.322, 19.688], [4.471, 6.454, 19.494], [7.819, 9.516, 22.048], [6.069, 0.129, 22.339], [9.57, 9.187, 23.86], [6.07, 3.941, 23.863], [4.423, 0.778, 19.229], [4.317, 6.79, 21.849], [1.731, 7.661, 15.444], [1.335, 3.296, 19.624], [10.311, 8.981, 16.953], [1.682, 8.738, 18.98], [4.319, 4.264, 22.049], [4.319, 8.041, 23.436], [0.832, 0.893, 17.827], [5.634, 6.134, 15.97], [7.82, 2.793, 23.437], [3.667, 6.977, 15.738], [7.586, 6.375, 16.256], [4.319, 9.514, 22.05], [9.598, 5.536, 20.239], [2.03, 4.672, 18.456], [6.49, 10.453, 16.916], [9.571, 0.129, 22.337], [0.823, 9.515, 22.05], [2.57, 5.378, 22.336], [7.819, 4.265, 22.047], [6.084, 0.416, 20.308], [8.187, 7.676, 12.684], [6.148, 5.239, 20.09], [6.276, 5.43, 12.83], [5.705, 7.956, 19.8], [9.57, 1.497, 23.809], [0.818, 6.79, 21.852], [2.508, 10.3, 16.409], [5.158, 0.729, 15.538], [4.336, 8.638, 14.863], [7.24, 2.984, 13.24], [4.094, 4.64, 18.334], [1.109, 3.547, 16.908], [3.802, 10.23, 15.108], [9.557, 8.277, 20.116], [3.527, 3.058, 15.26], [2.621, 0.467, 20.136], [0.68, 6.041, 18.153], [0.052, 8.051, 15.457], [9.312, 3.063, 16.36], [7.664, 4.572, 17.294], [8.454, 10.116, 14.728], [10.5, 3.662, 11.118], [9.986, 9.366, 14.35], [1.936, 3.261, 13.245], [7.362, 9.021, 15.638], [2.866, 0.717, 13.966], [5.333, 3.586, 16.838], [6.719, 8.987, 11.544], [1.267, 9.638, 17.596]]}, "structure_after_r2SCAN": {"cell_angstrom": [10.5, 10.5, 29.0], "elements": "O O O O Si O O Si O O O Si O O Si O O Si O O O O O O O O O O Si O Si O Si O O Si O Si O O O O Si O Si O O Si O O Si Si Si O O Si O O O O O Si Si O Si Si O Si Si Si O O O O O O O O O O Hf Hf Hf Hf Hf O Hf O O Hf Hf O O O O O O O O Hf O O O Hf Hf O Hf O O Hf Hf O Hf O O Hf O O O O O O Hf O O Hf Hf Hf O O Hf Hf Hf O Hf O O O O O O O O O O O O O O Ge O O O O Ge La O Ge La O O O O La La Ge", "tags": "0100001010110000100011001011011001110111011010101010100011111110001101102121212122212111221212222211221212211112222121111221121121112222111112211111111111111111111111", "positions_angstrom": [[1.927, 1.31, 7.528], [7.771, 0.462, 13.12], [3.949, 4.829, 5.757], [0.362, 1.265, 5.407], [1.901, 1.433, 5.895], [4.692, 8.739, 5.273], [7.881, 5.075, 14.764], [2.369, 4.428, 5.887], [1.514, 9.355, 11.767], [0.579, 6.617, 7.331], [0.149, 7.068, 11.794], [5.26, 4.911, 11.611], [9.398, 4.539, 7.108], [5.057, 4.369, 7.958], [8.849, 8.543, 5.953], [2.846, 0.21, 5.381], [8.608, 2.195, 11.21], [0.757, 1.27, 8.645], [10.086, 7.746, 5.232], [2.122, 8.178, 5.752], [5.997, 1.286, 11.602], [8.809, 5.28, 12.252], [7.41, 8.107, 5.32], [7.438, 3.297, 8.333], [4.993, 2.314, 9.362], [5.612, 6.641, 6.567], [4.846, 7.842, 9.304], [2.378, 7.476, 10.28], [5.364, 5.053, 6.527], [1.044, 1.424, 12.12], [3.315, 4.386, 13.692], [6.166, 9.104, 7.391], [8.04, 3.655, 6.856], [3.409, 5.899, 14.183], [0.016, 5.2, 9.416], [8.938, 8.331, 9.164], [9.86, 1.13, 7.84], [1.7, 2.076, 13.444], [3.366, 0.882, 11.033], [0.819, 2.608, 9.475], [2.357, 2.89, 5.334], [8.0, 9.496, 9.72], [7.565, 4.794, 13.212], [6.804, 4.389, 6.046], [1.827, 0.319, 11.151], [1.598, 4.3, 7.342], [4.553, 8.31, 11.813], [5.981, 8.136, 6.083], [8.464, 1.38, 15.639], [1.528, 5.65, 5.132], [4.841, 1.148, 10.433], [9.491, 1.085, 6.253], [5.973, 3.557, 9.003], [8.904, 10.156, 5.801], [3.611, 9.394, 7.579], [0.962, 7.053, 5.814], [4.424, 3.91, 12.591], [0.004, 8.439, 9.606], [8.432, 7.065, 10.213], [1.199, 0.142, 9.697], [6.19, 4.226, 10.478], [7.461, 1.847, 12.213], [3.959, 7.435, 10.627], [8.875, 8.168, 7.527], [4.966, 9.235, 8.47], [0.256, 5.11, 7.846], [4.21, 5.854, 10.896], [9.023, 6.874, 11.744], [3.306, 9.262, 5.979], [0.998, 8.094, 10.823], [5.256, 10.319, 9.616], [8.444, 2.309, 6.033], [2.554, 7.749, 23.54], [4.997, 10.849, 17.783], [2.55, 2.5, 23.542], [8.828, 3.848, 18.897], [6.052, 10.189, 23.598], [3.668, 2.868, 17.742], [4.299, 2.539, 21.588], [7.736, 10.749, 18.47], [9.553, 6.378, 22.068], [4.302, 3.792, 23.172], [0.804, 9.041, 23.17], [7.983, 5.743, 19.113], [7.801, 9.042, 23.17], [9.61, 1.448, 19.985], [0.658, 7.992, 19.486], [7.834, 7.667, 18.063], [7.802, 2.542, 21.587], [0.803, 3.791, 23.171], [2.17, 2.632, 16.339], [2.553, 10.19, 23.602], [3.978, 8.04, 17.306], [0.804, 5.263, 21.782], [0.798, 2.54, 21.586], [2.553, 4.941, 23.6], [9.551, 7.746, 23.54], [7.8, 7.791, 21.585], [2.59, 6.789, 19.825], [0.84, 2.408, 19.562], [6.051, 7.748, 23.54], [9.553, 4.937, 23.593], [6.94, 2.568, 17.466], [2.555, 1.128, 22.073], [7.852, 2.134, 19.363], [6.052, 2.499, 23.542], [6.052, 6.378, 22.069], [9.555, 7.172, 15.424], [0.825, 2.21, 14.795], [7.738, 9.041, 19.542], [4.502, 7.418, 19.131], [7.802, 10.515, 21.782], [6.052, 1.128, 22.072], [9.553, 10.186, 23.593], [6.053, 4.94, 23.597], [4.292, 1.544, 19.09], [4.3, 7.789, 21.583], [1.886, 8.062, 15.184], [1.553, 4.17, 19.523], [10.57, 9.492, 16.776], [1.968, 9.426, 18.784], [4.302, 5.262, 21.783], [4.302, 9.04, 23.17], [0.919, 1.494, 17.687], [5.758, 6.716, 15.607], [7.803, 3.792, 23.171], [3.856, 7.596, 15.384], [7.658, 7.166, 16.046], [4.302, 10.513, 21.783], [9.567, 6.496, 19.981], [2.074, 5.447, 18.188], [6.664, 11.146, 16.733], [9.554, 1.128, 22.07], [0.806, 10.514, 21.784], [2.553, 6.377, 22.07], [7.802, 5.264, 21.781], [6.035, 1.635, 20.02], [8.201, 7.806, 12.745], [6.132, 6.154, 19.824], [6.29, 5.623, 12.652], [5.746, 8.874, 19.603], [9.553, 2.496, 23.543], [0.801, 7.789, 21.586], [2.683, 10.983, 16.236], [5.374, 1.345, 15.307], [4.471, 9.294, 14.587], [7.268, 3.177, 13.182], [4.076, 5.57, 17.852], [1.044, 4.15, 16.842], [3.981, 10.888, 14.936], [9.68, 9.206, 19.785], [3.503, 3.549, 15.107], [2.481, 1.322, 19.939], [0.759, 6.832, 17.878], [0.226, 8.441, 15.332], [9.146, 3.636, 16.242], [7.647, 5.367, 17.159], [8.606, 10.452, 14.602], [10.418, 3.712, 11.029], [10.101, 9.678, 14.183], [1.95, 3.683, 13.041], [7.518, 9.414, 15.636], [3.045, 1.211, 13.711], [5.417, 4.372, 16.454], [6.718, 9.082, 11.525], [1.464, 10.29, 17.4]]}, "run_times": ["melt and quench of 2 cells with the learned potential PET-MAD, 64 runs (166 atoms): 2,904 to 7,029 s each on 4 vCPUs (AMD EPYC, Intel Xeon).", "r²SCAN relaxation, 128 runs (166 atoms): 100 to 1,535 s each on 16 vCPUs (AMD EPYC, Intel Xeon).", "HSE06 single point, 4 runs (166 atoms): 404 to 807 s each on 16 vCPUs (AMD EPYC, Intel Xeon)."]}